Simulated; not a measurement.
{"material": "amorphous Hf₇₀Nb₃₀ oxide", "nominal_atomic_percent": {"Hf": 22.22, "Nb": 9.52, "O": 68.25}, "how_its_cells_were_made": "The learned potential PET-MAD-S 1.6 cooled 6 melts of about 104 atoms (starting temperature 4000 to 4500 K) at 89 to 99 K/ps, with its pressure corrected to DFT's, to 45% of their starting temperature, and then to 300 K in a few ps. VASP, in r²SCAN+rVV10 without spin, then relaxed each glass's atoms and volume at 0 K. Springs kept the hot anions from pairing. So fast a quench leaves more disorder than a real glass has, and the composition may really crystallise or unmix.", "cells": 6, "density": {"method": "The volume that VASP's r²SCAN+rVV10 gave after the learned potential's quench.", "known_error": "It was 4% from the measured density (root mean square) in 45 oxide glasses and dense films.", "g_per_cm3": 7.81}, "thermal_conductivity": {"method": "Calculated by the harmonic theory of Allen and Feldman, in r²SCAN+rVV10 without spin, by our plane-wave PAW DFT code. That relaxed each cell's atoms again at its volume, to 0.003 eV/Å, and found its force constants by perturbation theory, at 500 eV and Γ. They were interpolated to 4×4×4 wavevectors, with the long-ranged forces of the Born charges. A mode's diffusivity sums its couplings to the others by the heat flux, and we gave that sum's delta function a Gaussian's standard deviation of 1.1 meV, which is four spacings of the lower half of the modes. The modes have Bose–Einstein statistics, and the structure is frozen at every temperature. Anharmonicity, the long free paths of sound waves, any electrons' heat and a film's interfaces are left out.", "known_error": "It usually reads low, and it failed its check on films. For about 55 bulk oxide glasses at room temperature, it gave a median 0.8 of the measured value, and 0.65 to 1.1 for eight in ten. About a quarter of those were measured as diffusivities, which we multiplied by our own heat capacities. For 19 oxide and nitride films the median was 0.8 too, but that range was 0.5 to 1.6, and it predicted the changes between one laboratory's films no better than assuming none. In–Zn and In–Ga–Zn oxides read 0.45 to 0.75, and no oxide of Hf or Zr could be checked. Other temperatures are nearly unchecked, and the cold values can be much lower still, as Si₃N₄'s was at 100 K.", "numerical_tests": "In tests on three to fourteen oxide cells each, other k-points, a higher cutoff or HSE06 moved the value at 300 K by under 2%. Twice the atoms moved Al₂O₃'s by 2%, and SiO₂'s by −1 ± 8%. VASP's force constants, with our own sum, agreed within 3% in two cells.", "at_300_k_w_per_m_k": 0.801, "its_standard_error_over_the_cells": 0.02, "by_cell_at_300_k_w_per_m_k": {"1": 0.778, "2": 0.822, "3": 0.826, "4": 0.806, "5": 0.834, "6": 0.737}, "thermal_diffusivity_at_300_k_mm2_per_s": 0.325, "by_temperature_w_per_m_k": {"100 K": 0.383, "150 K": 0.535, "200 K": 0.651, "250 K": 0.738, "300 K": 0.801, "400 K": 0.881, "500 K": 0.926, "600 K": 0.954}}, "minimum_thermal_conductivity": {"method": "Cahill and Pohl's formula, for comparison, with the speeds of sound from Voigt's averages of VASP's r²SCAN+rVV10 elastic constants. For those a learned potential proposed how the ions follow a strain.", "known_error": "For about 75 oxides and nitrides, the value at 300 K was a median 1.0 times the measured one, and 0.7 to 1.6 for eight in ten. Such cells' Young's moduli average about a fifth under the measured ones, so the speeds are probably a tenth low.", "longitudinal_and_transverse_speeds_km_per_s": [4.88, 2.53], "at_300_k_w_per_m_k": 0.92, "at_high_temperature_w_per_m_k": 1.0}, "thermodynamics": {"method": "Our harmonic sums over the same r²SCAN+rVV10 modes of our DFT code, at constant volume.", "known_error": "They weren't checked against measurements. They leave out anharmonicity, expansion, the glass transition and the configurational entropy.", "heat_capacity_j_per_g_k": {"100 K": 0.13, "150 K": 0.196, "200 K": 0.247, "250 K": 0.286, "300 K": 0.315, "400 K": 0.352, "500 K": 0.373, "600 K": 0.386}, "vibrational_entropy_at_300_k_j_per_k_and_mole_of_atoms": 19.7, "zero_point_energy_mev_per_atom": 69.6}, "vibrations": {"method": "Our sums over the same harmonic r²SCAN+rVV10 modes and Allen–Feldman diffusivities of our DFT code, with the cells pooled. A participation ratio is 1 where all atoms share a mode's energy equally.", "known_error": "They weren't checked against measurements. In four cells of various glasses, VASP's wavenumbers agreed within about 5 cm⁻¹ (root mean square). So small a cell describes the lowest band poorly, and overstates a localised mode's participation ratio.", "columns": ["per cent of the modes", "their mean diffusivity in mm²/s", "per cent of the conductivity at 300 K", "their mean participation ratio at Γ", "per cent of the infrared intensity at Γ, by the Born charges of every cell"], "by_wavenumber_per_cm": {"0 to 50": [1.7, 0.842, 5.8, 0.19, 0.1], "50 to 100": [7.6, 0.466, 14.3, 0.23, 0.7], "100 to 150": [9.6, 0.359, 13.7, 0.27, 1.4], "150 to 200": [8.7, 0.318, 10.8, 0.34, 3.6], "200 to 250": [8.3, 0.271, 8.4, 0.37, 5.5], "250 to 300": [7.6, 0.272, 7.4, 0.38, 9.2], "300 to 350": [7.2, 0.288, 7.0, 0.36, 11.3], "350 to 400": [6.9, 0.298, 6.5, 0.36, 12.5], "400 to 450": [6.7, 0.289, 5.7, 0.34, 11.2], "450 to 500": [6.6, 0.288, 5.2, 0.32, 10.6], "500 to 550": [5.9, 0.275, 4.0, 0.28, 7.5], "550 to 600": [5.2, 0.272, 3.2, 0.27, 6.4], "600 to 650": [4.8, 0.282, 2.8, 0.27, 6.4], "650 to 700": [3.3, 0.331, 2.0, 0.28, 3.7], "700 to 750": [2.9, 0.317, 1.5, 0.26, 3.2], "750 to 800": [2.9, 0.251, 1.1, 0.22, 2.0], "800 to 850": [2.0, 0.18, 0.5, 0.16, 1.4], "850 to 900": [1.3, 0.146, 0.2, 0.08, 2.0], "900 to 950": [0.7, 0.099, 0.1, 0.06, 0.8], "950 to 1000": [0.1, 0.033, 0.0, 0.02, 0.2]}}, "dielectric_response": {"method": "Perturbation theory in r²SCAN+rVV10 by our DFT code, on a shifted 2×2×2 mesh, with the ions' part from the harmonic modes at Γ. One soft mode can dominate that part in a cell, so these are medians over every cell.", "known_error": "These weren't themselves checked against measurements. In 356 oxide cells both constants were a median 2% above those of a method in VASP, whose static constant erred by about 25% against measured oxides. That one was 1.6 to 1.8 times too high for five of nine films with much La or Zr, and only 0.4 to 0.6 of the four highest measured constants, those of Nb₂O₅, SrTa₂O₆, LaLuO₃ and a bismuth borate.", "electronic_dielectric_constant": 4.58, "static_dielectric_constant": 22.1, "mean_born_charges_e": {"Hf": 5.17, "Nb": 5.88, "O": -2.5}}, "run_times": ["r²SCAN+rVV10 relaxation, perturbation theory with a field and Allen–Feldman sums in our DFT code, 6 runs (101 to 104 atoms): 770 to 974 s each on 16 vCPUs (AMD EPYC, Intel Xeon)."]}